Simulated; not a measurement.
{"material": "amorphous La₅₉Lu₃₁Hf₁₀ oxide", "family": "amorphous high-κ oxides", "design": {"base": "La", "second": "Lu", "second_percent": 31, "third": "Hf", "third_percent": 10, "fourth": null, "fourth_percent": 0, "nitrogen": 0}, "nominal_atomic_percent": {"Hf": 3.92, "La": 23.14, "Lu": 12.16, "O": 60.78}, "method": "One cell of this glass, which learned potentials quenched from the melt and DFT then relaxed. One cell's values scatter about the glass's. Springs kept the hot anions from pairing. So fast a quench leaves more disorder than a real glass has, and the composition may really crystallise or unmix. VASP then calculated the cells in r²SCAN+rVV10 at one k-point, without spin. A cell counts as relaxed if no force is over 0.15 eV/Å. A learned potential proposes how the ions follow a strain or a field, and directions in which it slides are pinned. That can leave one cell's modulus a fifth too high. The moduli are Voigt's averages, an upper bound. Neighbours are counted within 1.32 times the cation's usual distance to its three nearest anions, and their means are over the cations. The mean bond length averages each kind of bond's median. The formation energy is from the elements' crystals and molecules, whose runs had their own cutoff and k-meshes, with no correction. The electrons' responses are plain r²SCAN's. The spectrum is of independent electrons on a finer mesh, with the empty bands raised by HSE06's shift. Tauc's line is fitted where α is 30,000 to 200,000 per cm, and no gap is given where it ends well below the cells' lowest transitions. The index is at 633 nm, from ε∞ in a finite field, with that spectrum's dispersion.", "check_against_measurements": {"summary": "Against measurements on dense films and bulk glasses of oxides and oxynitrides, this method's mean error, and its root-mean-square error in a change, were: density 1% low and 5% (45 cases); Young's modulus 18% low and 21% (29 cases); index 1% high and 3% (34 cases); dielectric constant κ 3% low and 37% (76 cases); Tauc gap 13% low and 23% (31 cases, and 1 with no value). Over amorphous materials of all sorts, they were 1% high and 2% for 50 bond lengths, and 1% high and 13% for 53 coordination numbers. No formation energy or thermal conductivity was compared.", "properties": {"density": {"bar": "met", "least_change_taken_as_resolved": "12%"}, "Young's modulus": {"bar": "missed, with an error in a change of 21% (23% among films), against a bar of 11% and 64% for predicting no change", "least_change_taken_as_resolved": "26%"}, "refractive index": {"bar": "missed, with an error in a change of 4.1% among films, against a bar of 3.5% and 19% for predicting no change", "least_change_taken_as_resolved": "7%"}, "dielectric constant κ": {"bar": "missed, with an error in a change of 37% (45% among films), against a bar of 15% and 90% for predicting no change", "least_change_taken_as_resolved": "57%"}, "Tauc gap": {"bar": "missed, with an error in a change of 23%, against a bar of 9% and 39% for predicting no change", "least_change_taken_as_resolved": "26%"}, "mean bond length": {"bar": "missed, with an error in a change of 2.7% among films, against a bar of 2% and 22% for predicting no change", "least_change_taken_as_resolved": "4%"}, "mean coordination number": {"bar": "missed, with an error in a change of 13% (15% among films), against a bar of 10% and 69% for predicting no change", "least_change_taken_as_resolved": "17%"}}}, "known_limit": "In the comparison with measurements, five of nine films with much La or Zr had a calculated κ of 1.6 to 1.8 times the measured one, though two of LaLuO₃ had a third too little. So a rise in κ that comes from adding either may not be real.", "atoms_in_the_cell": {"Hf": 4, "La": 23, "Lu": 13, "O": 62}, "density_g_per_cm3": 7.309, "youngs_modulus_gpa": 97.655, "mean_coordination": 6.075, "mean_bond_length_angstrom": 2.345, "formation_energy_ev_per_atom": -3.705, "static_dielectric_constant": 21.301, "refractive_index": 2.044, "tauc_gap_ev": 4.987, "bulk_modulus_gpa": 90.467, "shear_modulus_gpa": 36.988, "electronic_dielectric_constant": 4.047, "hse06_gap_between_levels_at_gamma_ev": 4.702, "failures": [], "structure_from_the_learned_potential": {"cubic_cell_side_angstrom": 11.788, "positions_angstrom": {"Hf": [[7.656, 8.82, 11.09], [10.927, 7.3, 6.702], [6.52, 11.371, 9.264], [11.052, 9.389, 4.071]], "La": [[9.89, 3.209, 1.266], [4.488, 8.598, 8.008], [5.409, 8.403, 2.625], [1.356, 6.718, 1.906], [9.995, 6.15, 10.326], [4.423, 0.849, 1.228], [9.89, 1.056, 5.081], [3.292, 2.646, 5.094], [2.627, 7.039, 5.347], [3.885, 9.81, 11.44], [1.373, 3.563, 11.187], [9.434, 6.342, 3.22], [1.399, 10.46, 6.405], [1.001, 0.692, 2.458], [3.499, 0.788, 8.536], [7.583, 11.348, 2.618], [7.628, 8.535, 5.778], [5.75, 3.243, 10.681], [6.391, 2.85, 7.002], [3.166, 4.657, 8.123], [9.23, 2.591, 9.626], [1.27, 7.648, 9.447], [9.9, 10.456, 8.379]], "Lu": [[3.896, 6.264, 11.325], [0.455, 2.006, 7.391], [0.389, 4.214, 4.415], [7.254, 2.926, 3.515], [10.584, 8.699, 0.561], [3.827, 4.081, 2.085], [6.184, 11.532, 5.95], [9.579, 11.537, 11.574], [0.89, 0.096, 10.841], [9.295, 4.666, 6.668], [6.881, 6.106, 8.582], [7.318, 5.783, 0.599], [5.862, 5.614, 4.888]], "O": [[6.029, 9.394, 9.973], [5.282, 3.891, 3.701], [3.314, 9.192, 6.106], [7.225, 7.141, 3.926], [10.685, 0.315, 9.829], [10.845, 3.999, 10.79], [6.462, 7.829, 0.642], [11.187, 8.165, 2.56], [6.444, 10.127, 4.385], [5.166, 5.425, 9.636], [10.832, 5.59, 5.441], [8.809, 1.623, 11.736], [3.814, 2.843, 0.142], [0.233, 7.278, 11.585], [7.71, 10.605, 7.28], [8.196, 10.768, 10.163], [2.113, 0.896, 6.617], [11.442, 10.688, 0.441], [9.713, 8.688, 10.368], [9.779, 8.208, 5.14], [4.574, 2.825, 8.734], [3.393, 7.876, 1.11], [11.18, 0.042, 6.869], [5.125, 10.94, 7.822], [0.693, 10.77, 4.145], [5.301, 5.037, 0.732], [10.211, 2.811, 7.154], [9.572, 10.736, 3.957], [0.238, 1.802, 0.594], [7.925, 4.309, 8.29], [7.716, 4.32, 5.327], [2.987, 2.04, 2.823], [2.404, 11.533, 0.645], [9.256, 6.859, 0.845], [7.719, 6.941, 10.271], [9.066, 1.761, 2.964], [2.198, 10.671, 9.561], [7.457, 1.35, 5.283], [2.454, 5.147, 0.853], [7.196, 1.475, 8.852], [4.687, 4.471, 6.327], [11.596, 8.947, 7.746], [8.977, 6.839, 7.315], [1.424, 1.933, 9.356], [3.503, 8.02, 10.079], [6.309, 1.437, 2.348], [5.119, 0.313, 10.51], [2.756, 6.904, 7.591], [4.407, 6.888, 4.027], [5.426, 10.49, 1.484], [6.049, 7.14, 6.882], [4.807, 1.348, 6.186], [8.131, 4.558, 2.299], [1.531, 3.68, 6.421], [2.237, 5.489, 10.051], [8.018, 4.246, 11.106], [8.606, 9.882, 0.893], [0.06, 2.148, 4.189], [2.229, 4.991, 3.713], [0.549, 8.189, 5.286], [11.27, 4.963, 2.577], [11.474, 6.24, 8.331]]}}, "structure_relaxed_by_dft": {"cubic_cell_side_angstrom": 11.769, "positions_angstrom": {"Hf": [[7.64, 8.833, 11.083], [10.921, 7.261, 6.721], [6.519, 11.349, 9.241], [11.024, 9.354, 4.104]], "La": [[9.901, 3.222, 1.242], [4.492, 8.572, 7.978], [5.393, 8.398, 2.631], [1.358, 6.731, 1.907], [9.986, 6.156, 10.31], [4.418, 0.871, 1.201], [9.894, 1.009, 5.076], [3.261, 2.61, 5.091], [2.627, 7.005, 5.335], [3.903, 9.789, 11.425], [1.372, 3.574, 11.188], [9.433, 6.322, 3.227], [1.403, 10.41, 6.425], [0.981, 0.649, 2.435], [3.509, 0.793, 8.531], [7.564, 11.318, 2.638], [7.64, 8.525, 5.753], [5.763, 3.235, 10.656], [6.365, 2.868, 6.965], [3.151, 4.66, 8.121], [9.215, 2.595, 9.572], [1.277, 7.672, 9.446], [9.875, 10.427, 8.407]], "Lu": [[3.91, 6.261, 11.321], [0.452, 1.972, 7.387], [0.398, 4.175, 4.411], [7.266, 2.9, 3.491], [10.557, 8.721, 0.583], [3.821, 4.071, 2.114], [6.174, 11.505, 5.948], [9.563, 11.603, 11.604], [0.889, 0.105, 10.804], [9.293, 4.641, 6.637], [6.912, 6.101, 8.56], [7.308, 5.792, 0.604], [5.857, 5.603, 4.859]], "O": [[6.023, 9.395, 9.947], [5.28, 3.828, 3.727], [3.331, 9.155, 6.052], [7.211, 7.143, 3.887], [10.647, 0.355, 9.82], [10.83, 4.002, 10.774], [6.393, 7.844, 0.608], [11.165, 8.155, 2.579], [6.395, 10.099, 4.372], [5.177, 5.431, 9.623], [10.85, 5.575, 5.434], [8.726, 1.701, 11.667], [3.802, 2.867, 0.12], [0.238, 7.283, 11.581], [7.696, 10.553, 7.289], [8.178, 10.787, 10.198], [2.113, 0.868, 6.608], [11.434, 10.718, 0.505], [9.717, 8.712, 10.348], [9.775, 8.128, 5.152], [4.578, 2.84, 8.71], [3.357, 7.903, 1.118], [11.154, 0.008, 6.872], [5.099, 10.919, 7.817], [0.652, 10.769, 4.156], [5.306, 5.03, 0.778], [10.179, 2.766, 7.098], [9.484, 10.641, 4.049], [0.194, 1.799, 0.588], [7.913, 4.273, 8.252], [7.72, 4.329, 5.28], [2.972, 2.002, 2.813], [2.416, 11.529, 0.597], [9.224, 6.902, 0.869], [7.719, 6.981, 10.251], [9.094, 1.699, 2.919], [2.143, 10.63, 9.473], [7.453, 1.333, 5.231], [2.444, 5.154, 0.872], [7.19, 1.457, 8.77], [4.662, 4.509, 6.322], [11.565, 8.916, 7.753], [8.972, 6.809, 7.346], [1.435, 1.942, 9.356], [3.521, 8.012, 10.05], [6.321, 1.432, 2.288], [5.123, 0.339, 10.487], [2.717, 6.922, 7.586], [4.362, 6.823, 3.94], [5.389, 10.486, 1.494], [6.049, 7.126, 6.84], [4.797, 1.351, 6.196], [8.141, 4.543, 2.282], [1.524, 3.663, 6.425], [2.247, 5.487, 10.054], [8.009, 4.318, 11.022], [8.585, 9.895, 0.917], [0.082, 2.101, 4.201], [2.253, 4.92, 3.729], [0.558, 8.183, 5.299], [11.253, 4.936, 2.567], [11.466, 6.2, 8.338]]}}, "run_times": ["melt and quench on the learned potential PET-MAD-S 1.6 (with VASP's single points, to correct its pressure), 6 runs (97 to 102 atoms): 6,726 to 17,999 s each on 4 vCPUs (AMD EPYC, Intel Xeon).", "r²SCAN+rVV10 relaxation in VASP, 6 runs (97 to 102 atoms): 2,692 to 8,545 s each on 16 vCPUs (AMD EPYC, Intel Xeon).", "r²SCAN response to a field in VASP, 3 runs (102 atoms): 5,298 to 7,174 s each on 16 vCPUs (AMD EPYC, Intel Xeon).", "r²SCAN response to a field in VASP (again, by damped steps, as the Born charges had missed their sum rule) (102 atoms): 8,637 s on 16 vCPUs (AMD EPYC).", "r²SCAN+rVV10 force constants in VASP, 3 runs (102 atoms): 1,873 to 5,562 s each on 16 vCPUs (AMD EPYC, Intel Xeon).", "r²SCAN+rVV10 elastic constants in VASP, 5 runs (102 atoms): 3,642 to 8,451 s each on 16 vCPUs (AMD EPYC, Intel Xeon).", "HSE06 levels in VASP, 3 runs (102 atoms): 869 to 1,122 s each on 16 vCPUs (AMD EPYC, Intel Xeon).", "r²SCAN optical spectrum in VASP, 3 runs (102 atoms): 2,520 to 3,374 s each on 16 vCPUs (AMD EPYC, Intel Xeon)."]}